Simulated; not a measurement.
{"subject": "SnO₂ with Ta on 3.12% of the Sn sites (8.6×10²⁰ cm⁻³)", "series": ["Dopants on 3.12% of the Sn sites of SnO₂ (8.6×10²⁰ cm⁻³)", "Ta on Sn in SnO₂"], "host": {"name": "SnO₂", "space_group": "P4_2/mnm", "conventional_vectors_ang": {"a": [4.759, 0.0, 0.0], "b": [0.0, 4.759, 0.0], "c": [0.0, 0.0, 3.201]}, "about": "Its lattice was relaxed beforehand in our DFT code, with r²SCAN.", "conduction_edge_at": "Γ", "valence_edge_at": "Γ"}, "cell": {"about": "One neutral dopant in a periodic cell with the undoped lattice, so the dopants form an ordered array, all of them substitutional, with no pairs, clusters or compensating defects. It doesn't show whether so much can be dissolved, or how much of it would be active in a real sample. In particular, one neutral dopant can't form a negative DX centre by taking another's electron.", "formula": "Sn31O64Ta", "nearest_dopants_apart_ang": 11.5, "vectors_ang": [[9.519, 0.0, 6.402], [0.0, 9.519, 6.402], [-9.519, 0.0, 6.402]]}, "structure": {"method": "r²SCAN in VASP 6.6.1 (our patched build), on a k-mesh of 3×3×3, through Γ, with our own optimiser. PBEsol first relaxed 6 starts with no symmetry in a cell of 72 atoms: the dopant on its site, with its neighbours moved out or in, with a bond broken in either of two ways, and shaken. r²SCAN then relaxed the lowest few there, each with the symmetry that it nearly had, and the best once more with no symmetry and a bond stretched. The lowest, and up to three others that might be lower at this concentration, were then relaxed in this cell. A form with less symmetry is taken only if it's lower by about 0.03 eV. In r²SCAN, a dopant whose valence differs from the replaced atom's began with a moment, and unless one is given lost it, or was lower without it. A hybrid's own relaxation, which wasn't run, might trap a carrier that this leaves free.", "site": "Sn site, beside 6 O", "point_group": "mmm", "keeps_the_site's_symmetry": true, "dopant's_move_ang": 0.0, "bonds_ang": ["O 1.994", "O 1.994", "O 1.994", "O 1.994", "O 2.004", "O 2.004"], "the_replaced_atom's_bonds_ang": ["O 2.058", "O 2.058", "O 2.067", "O 2.067", "O 2.067", "O 2.067"], "atoms_near_the_dopant_ang": ["Ta 0.000 0.000 0.000", "O 0.909 -0.909 -1.524", "O 0.909 -0.909 1.524", "O -0.909 0.909 -1.524", "O -0.909 0.909 1.524", "O 1.417 1.417 0.000", "O -1.417 -1.417 0.000", "Sn 0.000 0.000 3.213", "Sn 0.000 0.000 -3.213", "O 1.455 -3.306 0.000", "O 3.306 -1.455 0.000", "O -3.306 1.456 0.000", "O -1.455 3.306 0.000", "Sn 2.388 2.388 1.604", "Sn -2.388 -2.388 1.604", "Sn 2.388 2.388 -1.604", "Sn -2.388 -2.388 -1.604", "Sn 2.393 -2.393 -1.597", "Sn 2.393 -2.393 1.597", "Sn -2.393 2.393 -1.597", "Sn -2.393 2.393 1.597", "O 1.444 1.443 3.183", "O -1.444 -1.443 3.183", "O 1.444 1.443 -3.183", "O -1.443 -1.443 -3.183"]}, "lattice_strain": {"method": "r²SCAN in VASP 6.6.1 (our patched build): the doped cell's stress, less the undoped cell's and corrected for the plane waves' cutoff and the forces left on its atoms, over the host's stiffness. This is the strain that would free the cell, to first order, averaged over the dopant's orientations. It includes the free carriers' own effect. The bands below are at the undoped lattice, and the gap's further change is the undoped host's under this strain, in r²SCAN.", "known_error": "Against measured lattices, for 17 dopants in Si, Ge, diamond, GaAs, GaSb and two oxides, the median error in the strain over the dopants' density was 0.25 Å³, or 9%, with every sign right, which passed our check. In those oxides, Nb's in SrTiO₃ was 1% too large, and Sn's in In₂O₃ 37% too small. It has no layered host.", "mean_linear_strain_percent": 0.16, "by_axis_percent": {"across c": 0.163, "along c": 0.153}, "linear_strain_over_the_dopants'_density_ang3": 1.85, "gap's_further_change_eV": -0.055}, "bands": {"method": "Each method is a self-consistent run in VASP 6.6.1 (our patched build) on the structure above, with a Gaussian smearing of 0.08 eV and no spin–orbit coupling. Our own script unfolds its orbitals by projecting them on the host's Bloch states. A doped cell's band edge is where most of the weight of the host's edge state has gone, so the dopant's own states may lie in the gap beyond it. Where the dopant splits degenerate states, an edge or valley is the mean of those that fold onto one k-point of the cell. Changes are from the same cell with no dopant, and an edge's own shift is against the mean potential at the cores of the host's atoms beyond the dopant's neighbours. A share on an atom is that of the weight within all the atoms' spheres. Carriers count as free where over half of their orbital (or 35%, if that gives a whole number of them) lies on the host's few states nearest the edge, or nearly all on its nearest dozen, and the edge itself holds some. Two filled orbitals that share one such state evenly count as one. The plane waves reach 430 eV, with the PAW files O_GW, Sn_d and Ta_pv. The undoped host's Fermi surface for that many carriers comes from fine k-meshes of its primitive cell, in the same method, at 0 K, and gives the rigid bands' values. The unfolded band's shift and slope at one pair of k-points then give the values with the dopant, and those with the same carriers in a uniform background in its place. Those points lie away from the array's Bragg planes, on HSE06's surface for the nearest of 0.5, 1, 2 or 3 carriers in the cell. An ordered array also slows an orbital just by mixing in the host's states that it folds nearby, as a random alloy wouldn't. So the slope is divided by that which the same mixture of up to 14 of the nearest would have in the rigid bands. The Fermi level and the edges keep the array's repulsion between those states, except among nearly level ones, whose mean is taken. The optical mass is ne²/ε₀ωp², with ωp unscreened, so a measured plasma edge lies lower by about √ε∞. It has no enhancement by phonons. None of these functionals has the carriers' dynamical screening, which narrows a real doped crystal's gap, and only the hybrid has part of their exchange. The absorption edge is the lowest vertical transition that the carriers don't block, whether or not it's allowed, with no excitons or band tails. The band that holds no carriers is taken to shift as its edge does. The array folds host states near the conduction edge onto each other, and the dopant's self-consistent potential mixes them. The scattering potential is the root-mean-square matrix element between those that first become nearly level, about 1.28 eV from the edge and 0.66 Å⁻¹ apart, times the cell's volume. Where a second band is nearly level at the same wavevector, the mean includes the element with it too, which may be zero by symmetry. In the Born approximation the rate of scattering between them goes as its square. It isn't a mobility, and says nothing of scattering between other states. It's left out where the dopant mixes them strongly with further levels. Levels are from the doped cell's valence edge, and their ranges are over the k-points that were run. The dopant's own are the states with over a quarter of their weight on it, within the energies that were looked at.", "known_error": "The masses missed our check against measured plasma energies: for 10 pairs of host and dopant, HSE06's median error was 32%, and the meta-GGAs' 19 to 34%. In HSE06, Mo in In₂O₃ got no mass, and counts as a miss. P in Ge was within 1%, Sn in In₂O₃ about 10% too light, C in GaAs 45% too heavy, and Nb in SrTiO₃ 65% too light. Two labs' masses for Al in ZnO themselves differ by a factor of 1.8. The rise of the absorption edge, or of the Fermi level over the valence edge, missed our check: for 10 donors in oxides and GaN, HSE06's was always above the measured one, by a median of 0.24 eV, or 82%, and the meta-GGAs' by 0.23 to 0.29 eV. It had the right order in 39 of the 41 pairs of one lab's samples that differ by over 0.05 eV. The gap's narrowing by carriers missed our check: for Si in β-Ga₂O₃ and Zn in GaAs, HSE06 gave only about 12% of that inferred from measurements, and the meta-GGAs about 5%. In our tests on F in ZnO and Al in Si, a cutoff of 620 eV with finer grids moved the meta-GGAs' change of gap, Fermi level and mass by at most 1%. For Al in 54 atoms of Si, a finer k-mesh moved HSE06's by 3%, 1% and under 1%. The array's shape matters. For 147 dopants in two shapes of cell, scaled to one concentration, r²SCAN's change of gap differed by a median of 0.012 eV (28% of it), and for one in ten by over 0.04 eV, or more than its own size. Between two shapes of cell, for 120 donors and acceptors in r²SCAN, the dopant's effect on the Fermi level differed by a median of 0.006 eV (2% of its depth), and for one in ten by over 0.04 eV (9%). Its effect on the mass differed by under 4% of the mass for nine in ten.", "HSE06, a screened hybrid": {"k_mesh": "2×2×2, shifted off Γ", "spin": "It was run without spin.", "outcome": "Each dopant gives 1 free electron to the host's conduction band, or 8.6×10²⁰ cm⁻³.", "undoped_gap_eV": 2.827, "gap_change_eV": 0.003, "conduction_edge": {"shift_eV": -0.028, "weight_kept_percent": 98, "on_the_dopant_percent": 0.7}, "valence_edge": {"shift_eV": -0.031, "weight_kept_percent": 99, "on_the_dopant_percent": 0.0}, "free_electrons": {"with_the_dopant": {"fermi_level_above_the_conduction_edge_eV": 1.118, "fermi_level_above_the_valence_edge_eV": 3.948, "absorption_edge's_rise_eV": 1.284, "optical_mass_in_electron_masses": 0.363, "unscreened_plasma_energy_eV": 1.81}, "undoped_in_a_uniform_background": {"gap_change_eV": -0.086, "fermi_level_above_the_conduction_edge_eV": 1.159, "absorption_edge's_rise_eV": 1.236, "optical_mass_in_electron_masses": 0.353, "unscreened_plasma_energy_eV": 1.83}, "undoped_with_rigid_bands": {"fermi_level_above_the_conduction_edge_eV": 1.13, "absorption_edge's_rise_eV": 1.293, "optical_mass_in_electron_masses": 0.361, "optical_mass_by_axis": {"across c": 0.388, "along c": 0.316}, "unscreened_plasma_energy_eV": 1.82, "states_at_the_fermi_level_per_eV_cm3": 1.4e+21}}, "band_at_the_fermi_surface": {"slope_over_the_undoped_band's": 0.99, "with_only_the_seven_nearest_put_down_to_the_array": 0.99, "with_the_array's_own_slowing": 0.98, "weight_kept_percent": 97, "on_the_dopant_percent": 0.4, "on_the_replaced_atom_when_undoped_percent": 1.8}, "scattering_potential_for_electrons_eV_ang3": 20.0, "dopant's_own_levels": [{"shell": "d", "lies": "in the conduction band", "mean_eV": 4.48, "range_eV": [4.43, 4.51], "filled_percent": 0, "on_the_dopant_percent": 60}, {"shell": "d", "lies": "in the conduction band", "mean_eV": 5.59, "range_eV": [5.2, 5.75], "filled_percent": 0, "on_the_dopant_percent": 65}], "energies_looked_at_eV": [-1.2, 6.3], "notes": ["The dopant's effect on the Fermi level's depth is uncertain, as another method's note shows."]}, "r²SCAN, a meta-GGA": {"k_mesh": "3×3×3, through Γ", "spin": "It was run without spin.", "outcome": "Each dopant gives 1 free electron to the host's conduction band, or 8.6×10²⁰ cm⁻³.", "undoped_gap_eV": 1.787, "gap_change_eV": 0.086, "conduction_edge": {"shift_eV": 0.052, "weight_kept_percent": 98, "on_the_dopant_percent": 0.9}, "valence_edge": {"shift_eV": -0.034, "weight_kept_percent": 98, "on_the_dopant_percent": 0.0}, "free_electrons": {"with_the_dopant": {"fermi_level_above_the_conduction_edge_eV": 1.076, "fermi_level_above_the_valence_edge_eV": 2.948, "absorption_edge's_rise_eV": 1.324, "optical_mass_in_electron_masses": 0.388, "unscreened_plasma_energy_eV": 1.75}, "undoped_in_a_uniform_background": {"gap_change_eV": -0.005, "fermi_level_above_the_conduction_edge_eV": 1.117, "absorption_edge's_rise_eV": 1.275, "optical_mass_in_electron_masses": 0.376, "unscreened_plasma_energy_eV": 1.78}, "undoped_with_rigid_bands": {"fermi_level_above_the_conduction_edge_eV": 1.115, "absorption_edge's_rise_eV": 1.277, "optical_mass_in_electron_masses": 0.377, "optical_mass_by_axis": {"across c": 0.404, "along c": 0.332}, "unscreened_plasma_energy_eV": 1.78, "states_at_the_fermi_level_per_eV_cm3": 1.5e+21}, "rigid_bands'_change_with_spin_orbit_coupling": {"fermi_level's_depth_eV": -0.001, "optical_mass_percent": 0}}, "band_at_the_fermi_surface": {"slope_over_the_undoped_band's": 0.97, "with_only_the_seven_nearest_put_down_to_the_array": 0.97, "with_the_array's_own_slowing": 0.95, "weight_kept_percent": 97, "on_the_dopant_percent": 0.5, "mostly_in_its_shell": "d", "on_the_replaced_atom_when_undoped_percent": 1.7}, "scattering_potential_for_electrons_eV_ang3": 4.0, "dopant's_own_levels": [{"shell": "d", "lies": "in the conduction band", "mean_eV": 3.33, "range_eV": [3.24, 3.38], "filled_percent": 0, "on_the_dopant_percent": 60}, {"shell": "d", "lies": "in the conduction band", "mean_eV": 4.37, "range_eV": [4.16, 4.52], "filled_percent": 0, "on_the_dopant_percent": 64}], "energies_looked_at_eV": [-1.2, 5.4], "notes": ["The dopant's effect on the Fermi level's depth is uncertain. Against the uniform background it's -0.04 eV by the sampled k-points, but -0.08 eV by the two cells' own k-meshes, of a depth of 1.08 eV."]}, "TASK, a meta-GGA made for band gaps": {"k_mesh": "3×3×3, through Γ", "spin": "It was run without spin.", "outcome": "Each dopant gives 1 free electron to the host's conduction band, or 8.6×10²⁰ cm⁻³.", "undoped_gap_eV": 2.652, "gap_change_eV": 0.075, "conduction_edge": {"shift_eV": 0.039, "weight_kept_percent": 98, "on_the_dopant_percent": 0.9}, "valence_edge": {"shift_eV": -0.036, "weight_kept_percent": 98, "on_the_dopant_percent": 0.0}, "free_electrons": {"with_the_dopant": {"fermi_level_above_the_conduction_edge_eV": 0.996, "fermi_level_above_the_valence_edge_eV": 3.724, "absorption_edge's_rise_eV": 1.236, "optical_mass_in_electron_masses": 0.408, "unscreened_plasma_energy_eV": 1.71}, "undoped_in_a_uniform_background": {"gap_change_eV": -0.013, "fermi_level_above_the_conduction_edge_eV": 1.04, "absorption_edge's_rise_eV": 1.191, "optical_mass_in_electron_masses": 0.386, "unscreened_plasma_energy_eV": 1.75}, "undoped_with_rigid_bands": {"fermi_level_above_the_conduction_edge_eV": 1.036, "absorption_edge's_rise_eV": 1.2, "optical_mass_in_electron_masses": 0.388, "optical_mass_by_axis": {"across c": 0.414, "along c": 0.343}, "unscreened_plasma_energy_eV": 1.75, "states_at_the_fermi_level_per_eV_cm3": 1.5e+21}}, "band_at_the_fermi_surface": {"slope_over_the_undoped_band's": 0.95, "with_only_the_seven_nearest_put_down_to_the_array": 0.95, "with_the_array's_own_slowing": 0.93, "weight_kept_percent": 94, "on_the_dopant_percent": 1.6, "mostly_in_its_shell": "d", "on_the_replaced_atom_when_undoped_percent": 1.7}, "dopant's_own_levels": [{"shell": "d", "lies": "in the conduction band", "mean_eV": 4.0, "range_eV": [3.93, 4.07], "filled_percent": 0, "on_the_dopant_percent": 65}, {"shell": "d", "lies": "in the conduction band", "mean_eV": 4.96, "range_eV": [4.61, 5.11], "filled_percent": 0, "on_the_dopant_percent": 69}], "energies_looked_at_eV": [-1.2, 6.2], "notes": ["The dopant's effect on the Fermi level's depth is uncertain. Against the uniform background it's -0.04 eV by the sampled k-points, but -0.09 eV by the two cells' own k-meshes, of a depth of 1.00 eV."]}, "LAK, a meta-GGA made for gaps and bonding": {"k_mesh": "3×3×3, through Γ", "spin": "It was run without spin.", "outcome": "Each dopant gives 1 free electron to the host's conduction band, or 8.6×10²⁰ cm⁻³.", "undoped_gap_eV": 2.192, "gap_change_eV": 0.08, "conduction_edge": {"shift_eV": 0.047, "weight_kept_percent": 98, "on_the_dopant_percent": 0.9}, "valence_edge": {"shift_eV": -0.033, "weight_kept_percent": 98, "on_the_dopant_percent": 0.0}, "free_electrons": {"with_the_dopant": {"fermi_level_above_the_conduction_edge_eV": 1.039, "fermi_level_above_the_valence_edge_eV": 3.311, "absorption_edge's_rise_eV": 1.282, "optical_mass_in_electron_masses": 0.392, "unscreened_plasma_energy_eV": 1.74}, "undoped_in_a_uniform_background": {"gap_change_eV": -0.001, "fermi_level_above_the_conduction_edge_eV": 1.076, "absorption_edge's_rise_eV": 1.238, "optical_mass_in_electron_masses": 0.381, "unscreened_plasma_energy_eV": 1.77}, "undoped_with_rigid_bands": {"fermi_level_above_the_conduction_edge_eV": 1.074, "absorption_edge's_rise_eV": 1.237, "optical_mass_in_electron_masses": 0.381, "optical_mass_by_axis": {"across c": 0.409, "along c": 0.335}, "unscreened_plasma_energy_eV": 1.77, "states_at_the_fermi_level_per_eV_cm3": 1.5e+21}}, "band_at_the_fermi_surface": {"slope_over_the_undoped_band's": 0.97, "with_only_the_seven_nearest_put_down_to_the_array": 0.97, "with_the_array's_own_slowing": 0.95, "weight_kept_percent": 96, "on_the_dopant_percent": 0.6, "mostly_in_its_shell": "d", "on_the_replaced_atom_when_undoped_percent": 1.8}, "dopant's_own_levels": [{"shell": "d", "lies": "in the conduction band", "mean_eV": 3.58, "range_eV": [3.51, 3.65], "filled_percent": 0, "on_the_dopant_percent": 64}, {"shell": "d", "lies": "in the conduction band", "mean_eV": 4.59, "range_eV": [4.42, 4.71], "filled_percent": 0, "on_the_dopant_percent": 70}], "energies_looked_at_eV": [-1.2, 5.8], "notes": ["The dopant's effect on the Fermi level's depth is uncertain. Against the uniform background it's -0.04 eV by the sampled k-points, but -0.09 eV by the two cells' own k-meshes, of a depth of 1.04 eV."]}, "agreement": "The methods agree on the number of free carriers. At the undoped lattice the gap changes by no more than 0.01 eV in HSE06, and widens in r²SCAN, TASK and LAK. Against the rigid bands', the optical mass changes by no more than 8% in HSE06, r²SCAN, TASK and LAK."}, "run_times": ["PBEsol relaxation of a doped cell in VASP, 6 runs (72 atoms): 311 to 1,256 s each on 16 vCPUs (AMD EPYC).", "r²SCAN relaxation of a doped cell in VASP, 6 runs (72 to 96 atoms): 607 to 3,570 s each on 32 vCPUs (AMD EPYC, Intel Xeon).", "r²SCAN bands of the doped cell in VASP (96 atoms): 1,082 s on 32 vCPUs (AMD EPYC).", "r²SCAN bands of the undoped cell in VASP (96 atoms): 685 s on 32 vCPUs (AMD EPYC).", "r²SCAN bands of the undoped cell with carriers in a uniform background in VASP (96 atoms): 680 s on 32 vCPUs (AMD EPYC).", "TASK bands of the doped cell in VASP (96 atoms): 1,171 s on 32 vCPUs (Intel Xeon).", "TASK bands of the undoped cell in VASP (96 atoms): 937 s on 32 vCPUs (AMD EPYC).", "TASK bands of the undoped cell with carriers in a uniform background in VASP (96 atoms): 895 s on 32 vCPUs (Intel Xeon).", "LAK bands of the doped cell in VASP (96 atoms): 975 s on 32 vCPUs (AMD EPYC).", "LAK bands of the undoped cell in VASP (96 atoms): 694 s on 32 vCPUs (AMD EPYC).", "LAK bands of the undoped cell with carriers in a uniform background in VASP (96 atoms): 909 s on 32 vCPUs (AMD EPYC).", "HSE06 bands of the doped cell in VASP (96 atoms): 21,387 s on 32 vCPUs (AMD EPYC).", "HSE06 bands of the undoped cell in VASP (96 atoms): 11,004 s on 32 vCPUs (AMD EPYC).", "HSE06 bands of the undoped cell with carriers in a uniform background in VASP (96 atoms): 12,843 s on 32 vCPUs (AMD EPYC).", "r²SCAN stress of the doped cell in VASP (96 atoms): 967 s on 32 vCPUs (AMD EPYC).", "r²SCAN stress of the undoped cell in VASP (96 atoms): 1,261 s on 32 vCPUs (AMD EPYC)."]}